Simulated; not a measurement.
{"formula": "YRu4P3", "space_group": "P4/mmm", "property": "Mössbauer parameters", "of": {"nucleus": "99Ru"}, "method": {"name": "r²SCAN", "program": "dft", "known_error": "In our tests its isomer shifts missed 11 measured ones by 0.06 mm/s on average, of a range of 1.9."}, "notes": ["The parameters are for atoms at rest. Velocities are for the γ ray of 89.4 keV. The coupling is eQVzz, for the excited level's tabulated quadrupole moment Q of +231 mb (Stone, IAEA, INDC(NDS)-0833, 2021).", "The isomer shift is against Ru metal, from the density at the nucleus by a straight line that is fitted to the measured shifts of 11 sites. Four of those are complex ions, which we calculated in salts of our own choice. We haven't compared this nucleus's calculated couplings with measured ones."], "values": {"sites": {"Ru": {"isomer_shift_mm_per_s": -0.46, "quadrupole_coupling_mm_per_s": 0.14, "Vzz_1e21_V_per_m2": 1.77, "asymmetry": 0.74, "Vzz_axis": "along c"}}}, "structure": {"cell": {"a": 4.002, "c": 7.506}, "sites": [["Y", "1a", 0, 0, 0], ["Ru", "4i", 0, 0.5, 0.3141], ["P", "1b", 0, 0, 0.5], ["P", "2h", 0.5, 0.5, 0.1669]], "relaxed_in": "r²SCAN", "starting_structure": "a calculated one from the Alexandria database"}, "ground_state": {"method": "r²SCAN", "program": "dft", "energy_above_hull_meV_per_atom": 49, "magnetic_order": "none"}, "notes_on_the_results": {"notes": ["By Löwdin's projections, Ru's d orbitals hold 7.53 electrons, and dxy + dx²−y² − (dxz + dyz)/2 − dz² is −0.10, with z along the axis of Vzz. These counts move charge from anions to cations, so they compare only between sites with like neighbours, and to about 0.03 electron. A positive imbalance makes Vzz more positive, but uneven p orbitals, which aren't counted, often outweigh it."]}, "run_times": {"this_property": ["r²SCAN single point with electric field gradients (8 atoms, 3,200 k-points): 14 s on 16 vCPUs (AMD EPYC).", "r²SCAN single point with electric field gradients (8 atoms, 1,452 k-points): 17 s on 4 vCPUs (AMD EPYC).", "r²SCAN single point (8 atoms, 720 k-points): 15 s on 4 vCPUs (AMD EPYC).", "Together these used 5.9 vCPU-minutes."]}}